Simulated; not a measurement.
{"formula": "Pd3Au2Bi", "space_group": "Cmmm", "property": "Bader charges", "method": {"name": "r²SCAN, with Bader's analysis of the density", "program": "our DFT code", "known_error": "In our tests on over 100 crystals, our DFT code's and VASP's mean charges of an element differed by 0.01 e in the median, and by about 0.3 e at most, in perchlorates, where our DFT code's match a calculation with all the electrons."}, "notes": ["Sites are numbered by element in the order of the structure's list, and are given only where an element's atoms differ by 0.05 e or more.", "A Bader charge is not an oxidation state: in a salt it's usually smaller, and in an alloy it also counts how the atoms share the space.", "Our own script averages the atoms' charges, and gives any maximum of the density on a bond between two like atoms of a non-metal or metalloid to those atoms.", "Electrons between the atoms, as in an electride, count as an atom's unless the density has a maximum there.", "The values leave out spin–orbit coupling."], "caution": "The crystal's structure or ground state is in some doubt; see the notes after the results.", "values": {"mean_charges_e": {"Pd": -0.09, "Au": -0.23, "Bi": 0.72}, "charges_of_unlike_sites_e": {"Pd1": -0.17, "Pd2": -0.05}, "mean_basin_volumes_Å3": {"Pd": 16.4, "Au": 18.5, "Bi": 18.9}}, "structure": {"cell": {"a": 4.194, "b": 12.58, "c": 3.98}, "sites": [["Pd", "2a", 0, 0, 0], ["Pd", "4i", 0, 0.3324, 0], ["Au", "4j", 0, 0.1735, 0.5], ["Bi", "2c", 0.5, 0, 0.5]], "relaxed_in": "r²SCAN", "starting_structure": "a calculated one from the Alexandria database"}, "ground_state": {"method": "r²SCAN", "program": "our DFT code", "energy_above_hull_meV_per_atom": 34, "magnetic_order": "none"}, "notes_on_the_results": {"notes": ["The remaining notes are on the crystal's structure and ground state.", "Another structure of this formula, one from Alexandria in space group P-3m1, lies 12 meV per atom below the crystal."]}, "run_times": {"this_property": ["Our DFT code, r²SCAN single point with Bader charges (6 atoms, 864 k-points): 37 s on 4 vCPUs (Intel Xeon)."]}}